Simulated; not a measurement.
{"formula": "SrWO4", "space_group": "I4_1/a", "property": "lattice thermal conductivity", "of": {"temperature_K": 600}, "method": {"name": "the phonons' Boltzmann equation with three-phonon, four-phonon and isotope scattering, and wave-like tunnelling between branches, on forces from r²SCAN", "program": "The DFT code, phono3py 4.13 and FourPhonon 1.3, with our own scripts for the force constants", "known_error": "In our test of r²SCAN near 300 K on 7 crystals with such strongly damped phonons, it was typically a factor of 1.4 from the measured value, and mostly too low."}, "notes": ["The crystal is taken as perfectly ordered, and any mixing of its elements on one kind of site, as in a solid solution, would usually lower the conductivity, and greatly if their masses differ widely.", "The conductivity is a mean over directions, for the perfect lattice as it is at 0 K, whether or not that survives to this temperature.", "The force constants were fitted to the forces in 118 randomly displaced supercells, with Born charges found by perturbation theory with r²SCAN.", "The strongest bonds set the cubic forces' share, which says little of a loosely held atom.", "The carriers' medians are weighted by the heat that each mode carries, and that of the free path needn't be the product of the other two. These medians follow whichever modes still carry the heat, so more scattering can raise them.", "Branches are counted from the lowest at each wavevector.", "The phonons' mesh has 810 wavevectors, and a listed mode's share of the heat is that of all its equivalent wavevectors together. The modes nearest Γ also stand for the longer waves that the mesh misses, so their shares, and those of the lowest frequencies, depend on the mesh.", "Tunnelling between branches is in the conductivity, and is left out of the shares of the heat and of the medians. Tunnelling isn't calculated again for any figure in grains, with one isotope or without four-phonon scattering.", "The grains' walls are taken to scatter every phonon.", "Wavevectors q are in the reciprocal axes of the conventional cell.", "The values leave out spin–orbit coupling.", "The remaining notes are on the crystal's structure and ground state.", "In a wide-gap oxide of Ti, V, Nb, Ta, Mo or W, the gap in r²SCAN is typically 0 to 15% below the measured edge of absorption, by our tests."], "caution": "Some of these results are doubtful; see the notes after them.", "structure": {"origin_choice": 2, "cell": {"a": 5.431, "c": 11.936}, "sites": [["Sr", "4a", 0, 0.25, 0.125], ["W", "4b", 0, 0.25, 0.625], ["O", "16f", 0.1411, 0.015, 0.7076]], "relaxed_in": "r²SCAN", "starting_structure": "a calculated one from the Materials Project"}, "values": {"conductivity_W_per_m_K": 1.7, "conductivity_by_axis_W_per_m_K": {"a": 1.7, "b": 1.7, "c": 1.7}, "isotopically_pure_conductivity_W_per_m_K": 1.7, "conductivity_in_100_nm_grains_W_per_m_K": 1.5, "lattice_thermal_diffusivity_mm2_per_s": 0.67, "isochoric_heat_capacity_MJ_per_m3_K": 2.58, "heat_carriers": {"median_free_path_nm": 8.7, "median_speed_km_per_s": 2.2, "median_lifetime_ps": 3.6, "percent_of_heat_capacity_that_carries_half_the_heat": 1.2}, "frequency_below_which_heat_is_carried_cm-1": {"50%": 49, "90%": 288}, "percent_of_heat_by_frequency_cm-1": {"0 to 100": 77, "100 to 200": 9, "200 to 300": 5, "300 to 400": 4, "400 to 500": 0, "500 to 600": 0, "600 to 700": 0, "700 to 800": 0, "over 800": 5}, "percent_of_heat_by_branch": {"1": 26, "2": 23, "3": 22, "4": 4, "5": 2, "6": 2, "7 to 36": 23}, "modes_that_carry_the_most_heat": [{"branch": 3, "at": "q = (1/9, 0, 0)", "equivalent_wavevectors": 4, "frequency_cm-1": 30, "speed_km_per_s": 4.5, "lifetime_ps": 12, "percent_of_heat": 4.1}, {"branch": 3, "at": "q = (1/9, 0, 1/5)", "equivalent_wavevectors": 8, "frequency_cm-1": 37, "speed_km_per_s": 4.1, "lifetime_ps": 7.4, "percent_of_heat": 3.4}, {"branch": 2, "at": "q = (1/9, 0, 0)", "equivalent_wavevectors": 4, "frequency_cm-1": 18, "speed_km_per_s": 3.2, "lifetime_ps": 16, "percent_of_heat": 2.9}, {"branch": 1, "at": "q = (1/9, 1/9, 0)", "equivalent_wavevectors": 4, "frequency_cm-1": 20, "speed_km_per_s": 2.7, "lifetime_ps": 25, "percent_of_heat": 2.6}, {"branch": 1, "at": "q = (1/9, 0, 1/5)", "equivalent_wavevectors": 8, "frequency_cm-1": 20, "speed_km_per_s": 2.2, "lifetime_ps": 19, "percent_of_heat": 2.5}, {"branch": 3, "at": "q = (0, 0, 1/5)", "equivalent_wavevectors": 2, "frequency_cm-1": 22, "speed_km_per_s": 3.9, "lifetime_ps": 23, "percent_of_heat": 2.3}, {"branch": 1, "at": "q = (1/9, 0, 0)", "equivalent_wavevectors": 4, "frequency_cm-1": 16, "speed_km_per_s": 2.3, "lifetime_ps": 23, "percent_of_heat": 2.1}, {"branch": 2, "at": "q = (1/9, 0, 1/5)", "equivalent_wavevectors": 8, "frequency_cm-1": 23, "speed_km_per_s": 2.6, "lifetime_ps": 10, "percent_of_heat": 2.0}], "heat_capacity_weighted_anharmonic_linewidth_percent_of_frequency": 4.6, "cubic_forces_at_classical_thermal_displacements_percent_of_harmonic": 20, "four_phonon_percent_of_heat_carrying_phonons_scattering": 12, "tunnelling_percent_of_conductivity": 21}, "measured": ["The measured thermal conductivity of the lattice is 3.13 W/(m K), along a, at 303 K, by the laser flash method, on a single crystal (Fan et al., Journal of Applied Physics, 2006).", "The measured thermal conductivity of the lattice is 2.95 W/(m K), along c, at 303 K, by the laser flash method, on a single crystal (Fan et al., Journal of Applied Physics, 2006).", "Defects scatter too, so a real sample's value tends to lie below a perfect crystal's."], "ground_state": {"method": "r²SCAN", "program": "dft", "energy_above_hull_meV_per_atom": 0, "magnetic_order": "none"}, "notes_on_the_results": {"notes": ["The conductivity would be 19% higher without four-phonon scattering, and unchanged in the relaxation-time approximation.", "Our own correction for the longest sound waves, which phono3py's mesh samples poorly, gives 9% of the conductivity.", "At 600 K its phonons are strongly damped. Heat then also shifts their frequencies, which is left out, and can change the value by a third or more.", "A separate calculation of its harmonic spectrum, by frozen waves, found no imaginary mode at its own wavevectors."]}, "run_times": {"this_property": ["Drawing of randomly displaced supercells: 2 s on 4 vCPUs (AMD EPYC).", "r²SCAN single point, 102 runs: from 9 s (36 atoms, 4 k-points) to 56 s (60 atoms, 4 k-points) on 4 vCPUs, summing to 46 min.", "r²SCAN single point, 20 runs: from 8 s (60 atoms, 6 k-points) to 27 s (60 atoms, 2×2×2 k-mesh) on 16 vCPUs, summing to 3.6 min.", "r²SCAN DFPT permittivity and Born charges with their ground state (12 atoms, 75 k-points): 42 s on 16 vCPUs (Intel Xeon).", "phono3py and FourPhonon, phonon Boltzmann transport with three-phonon scattering and randomly sampled four-phonon processes, after a fit of force constants to given forces (12 atoms, 810 three-phonon q-points): 2.9 min on 16 vCPUs (AMD EPYC).", "Together these used 5.0 vCPU-hours."]}}